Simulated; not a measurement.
{"formula": "Sc6AuP2Se3", "space_group": "C2/m", "property": "orbital make-up of the electronic states", "method": {"name": "r²SCAN, with Löwdin's projections of the states", "program": "our DFT code", "known_error": "In our tests on 61 crystals, our DFT code and VASP agreed within 0.05 eV on a centre and 1 point on a share nine times in ten, but another choice of orbitals often changes a share by 10 to 60% of itself, and typically moves a centre by 0.1 eV, or by 0.3 for an early metal's d and 0.7 for a metal's p."}, "notes": ["Our DFT code projects the states on free atoms' orbitals, made orthogonal by Löwdin's method, and our own script averages over energy, so counts and shares are approximate.", "A shell's centre is the mean energy of the middle 80% of its filled states, over all its element's atoms, and its marks are the means around their 10% and 90% points. Its count includes its share of the bonds, so a formally empty shell has one too.", "Energies are from the Fermi level, and states are counted down to −12 eV, or −17 for Sc 3d, P 3p and Se 4p. A shell may have gaps between its marks, so its centre is a mean and needn't be a level. Weight in a distant band can pull a mark far out, and the centre too.", "Densities of states are of both spins, and are converged to about 5%, except beside narrow peaks and in dips. Those at the Fermi level are averaged over about 0.1 eV, so beside a steep edge they take in its tail.", "The rest of the states lies in shells that aren't named, such as most elements' outer s, or in no orbital, as between the atoms. Most metals' empty p shells aren't projected on, so their neighbours' counts and shares take in part of that weight.", "The d shell of Sc is wide enough to take in part of the neighbours' states, so its weight in the filled states and at the Fermi level can be too high.", "These states are calculated without spin–orbit coupling, which would split Au 5d and Se 4p."], "structure": {"cell": {"a": 16.786, "b": 3.795, "c": 7.787, "beta": 103.37}, "sites": [["Sc", "4i", 0.1689, 0, 0.1021], ["Sc", "4i", 0.1732, 0, 0.572], ["Sc", "4i", 0.4938, 0, 0.7445], ["Au", "2a", 0, 0, 0], ["P", "4i", 0.3326, 0, 0.6639], ["Se", "2c", 0, 0, 0.5], ["Se", "4i", 0.3339, 0, 0.1672]], "relaxed_in": "r²SCAN", "starting_structure": "a calculated one from the Alexandria database"}, "values": {"filled_shells": {"Sc 3d": {"electrons_per_atom": 1.9, "centre_eV": -2.92, "lower_mark_eV": -7.5, "upper_mark_eV": -0.2}, "Au 5d": {"electrons_per_atom": 9.6, "centre_eV": -5.41, "lower_mark_eV": -5.8, "upper_mark_eV": -4.5}, "P 3p": {"electrons_per_atom": 4.1, "centre_eV": -3.42, "lower_mark_eV": -5.2, "upper_mark_eV": -2.6}, "Se 4p": {"electrons_per_atom": 4.8, "centre_eV": -4.65, "lower_mark_eV": -6.1, "upper_mark_eV": -3.3}}, "states_at_the_fermi_level_per_eV_per_atom": 0.51, "mean_states_per_eV_per_atom_in_ranges_from_the_fermi_level": {"−1.5 to 0 eV": 0.28, "−0.3 to 0 eV": 0.52, "0 to 0.3 eV": 0.44, "0 to 1.5 eV": 0.67}, "shares_at_the_fermi_level_percent": {"Sc 3d": 77, "Se 4p": 4, "P 3p": 2, "Au 5d": 1, "the rest": 16}, "states_at_the_fermi_level_per_eV_per_atom_of_its_element": {"Sc 3d": 0.78, "Au 5d": 0.056, "P 3p": 0.061, "Se 4p": 0.08}}, "ground_state": {"method": "r²SCAN", "program": "our DFT code", "energy_above_hull_meV_per_atom": 61, "magnetic_order": "none"}, "notes_on_the_results": {"notes": ["Within 1.5 eV of the Fermi level the density of states, per eV and atom and averaged over about 0.1 eV, is highest (1.29) at the upper end of that range. Unaveraged, it is under 0.002, as in a gap or a very light band, from about −1.77 to −1.17 eV."]}, "run_times": {"this_property": ["Our DFT code, r²SCAN single point with density of states (12 atoms, 500 k-points, 2,916-point k-mesh for the density of states): 98 s on 16 vCPUs (Intel Xeon)."]}}